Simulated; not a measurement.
{"formula": "Co2Rh2IrPt2", "space_group": "C2/m", "property": "magnetic ground state among collinear orders", "method": {"name": "r²SCAN", "program": "dft", "known_error": "On metals of V to Ni other than oxides and halides in our tests, it told rightly whether a magnet has a net moment or is an antiferromagnet in 82 of 96, made strong magnets' net moments 14% too large on average, and gave moments to 13 of 22 that have no magnetic order. Its competing phases and elements may have used any of our builds. Put on one zero, their energies agreed within 0.13 meV per atom in nine of ten, but about one magnetic run in fifty ended in another state."}, "notes": ["The moments are spins alone, and a site's is that within a sphere whose radius is about 0.4 of its atom's shortest bond.", "The values with spin–orbit coupling rest on a further run, with no atom moved and the spins started along c. All the others leave it out.", "The polarisation is averaged over about 0.1 eV.", "Moments that are too large can reverse the polarisation's sign, as they do in iron.", "r²SCAN puts the magnetic metals Cr, Fe and Co too low in energy beside many of their compounds, so one that has been made can seem unstable, most of all where that element is among its competing phases.", "In our tests r²SCAN made most magnetic metals' net moments too large, a few by over half. A weak moment can be several times too large, and even a large one may not be real."], "caution": "Some of these results are doubtful; see the notes after them.", "structure": {"cell": {"a": 8.463, "b": 3.804, "c": 5.99, "beta": 97.45}, "sites": [["Co", "4i", 0.2825, 0, 0.8732], ["Rh", "4i", 0.4295, 0, 0.2737], ["Ir", "2a", 0, 0, 0], ["Pt", "4i", 0.1458, 0, 0.4202]], "relaxed_in": "r²SCAN", "starting_structure": "a calculated one from the Alexandria database"}, "values": {"magnetic_order": "ferromagnetic", "kind_of_order_is_decided_in_this_method": true, "net_moment_μB_per_formula_unit": 6.25, "magnetisation_T": 0.76, "site_moments_μB": {"Co": 2.2, "Rh": 0.58, "Ir": 0.56, "Pt": 0.2}, "spin_polarisation_at_fermi_level_percent": 0, "with_spin_orbit": {"sizes_of_spin_moments_μB": {"Co": 2.19, "Rh": 0.56, "Ir": 0.52, "Pt": 0.2}, "net_spin_moment_μB_per_formula_unit": 6.13}, "without_it_on_the_same_k_points": {"sizes_of_spin_moments_μB": {"Co": 2.21, "Rh": 0.57, "Ir": 0.56, "Pt": 0.19}, "net_spin_moment_μB_per_formula_unit": 6.23}, "list_of_orders": [{"order": "parallel spins", "energy_meV_per_magnetic_atom": 0}, {"order": "spins opposed in none of the Co–Co pairs at 2.54 Å, 1/6 at 3.80 Å and none at 4.82 Å", "energy_meV_per_magnetic_atom": 12.7}, {"order": "spins opposed in none of the Co–Co pairs at 2.54 Å, none at 3.80 Å and all at 4.82 Å", "energy_meV_per_magnetic_atom": 24}, {"order": "spins opposed in none of the Co–Co pairs at 2.54 Å, 1/3 at 3.80 Å and none at 4.82 Å", "energy_meV_per_magnetic_atom": 27}, {"order": "spins opposed in all of the Co–Co pairs at 2.54 Å, 1/3 at 3.80 Å and none at 4.82 Å", "energy_meV_per_magnetic_atom": 147}]}, "ground_state": {"method": "r²SCAN", "program": "dft", "energy_above_hull_meV_per_atom": 79}, "notes_on_the_results": {"notes": ["By their coarse meshes of k-points, the list's energies can be several meV off.", "This is the lowest state found from 15 collinear starts. The list's distances and energies, per Co, are from rougher runs with fewer k-points, on the structure relaxed from parallel spins. With the two compared states relaxed and with the full k-points, the best other state of short period (spins opposed in none of the pairs at 2.54 Å, 1/3 at 3.80 Å and none at 4.82 Å) lies 22 meV per Co higher. An order that turns over less often, as with two layers up and two down, or unevenly, as with one spin in four, lies closer to parallel spins, at +10.1 meV per Co with the full k-points, but isn't counted as the best other state. The list leaves out further states, from +49 up."]}}